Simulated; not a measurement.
{"formula": "Ca(OH)2", "space_group": "P2_1/c", "property": "band gap under pressure", "method": {"name": "r²SCAN, from cells of slightly less and more volume with the shape and atoms relaxed, at 0 K", "program": "dft", "known_error": "In our tests of r²SCAN on nine mostly stiff crystals without moments, the gap's dE/d ln V was on average 1.0 eV from the measured one and its dE/dP 7 meV per GPa, though a soft crystal's error per GPa can be many times that."}, "notes": ["The remaining notes are on the crystal's structure and ground state.", "A real form can lie above another if it is made at high pressure or temperature. DFT can also misrank two forms, as r²SCAN puts rutile above anatase, and hcp Co above bcc.", "The gap in r²SCAN is typically 20 to 30% too narrow, by our tests."], "values": {"gap_slope_with_pressure_meV_per_GPa": 83.8, "gap_slope_with_log_volume_eV": -4.49, "least_direct_gap_slope_with_log_volume_eV": -4.49, "hydrostatic_bulk_modulus_GPa": 53.6}, "measured": ["Measured on Ca(OH)2 (P-3m1): bulk modulus 33 GPa.", "Measured on Ca(HO)2 (P-3m1): bulk modulus 31.6 GPa (single crystal, Brillouin scattering).", "Measured on Ca(OH)2 (trigonal portlandite (brucite group), P-3m1): bulk modulus 32.4 GPa (single crystal, Brillouin spectroscopy)."], "structure": {"cell": {"a": 5.416, "b": 6.056, "c": 5.969, "beta": 104.41}, "sites": [["Ca", "4e", 0.1873, 0.0701, 0.3122], ["O", "4e", 0.0928, 0.739, 0.5051], ["O", "4e", 0.4267, 0.1224, 0.7213], ["H", "4e", 0.2747, 0.723, 0.5767], ["H", "4e", 0.3677, 0.5002, 0.2976]], "relaxed_in": "r²SCAN", "starting_structure": "a calculated one from the Materials Project"}, "ground_state": {"method": "r²SCAN", "program": "dft", "energy_above_hull_meV_per_atom": 20, "band_gap_eV": 5.17, "magnetic_order": "none"}, "notes_on_the_results": {"notes": ["With 2% less and more volume (steps of 0.02 in ln V), and the shape and atoms relaxed, the pressure changes by +1.11 and −1.03 GPa, which is a bulk modulus of 53.6 GPa. Each 1% of volume changes a by 0.53%, b by 0.20% and c by 0.38%, and the angles too.", "The r²SCAN gap changes by +94 meV when squeezed and by −86 meV when stretched, so dE/d ln V is −4.49 eV and dE/dP is 83.8 meV per GPa.", "The gap stays direct, so the least direct gap has nearly the same slope.", "The remaining notes are on the crystal's structure and ground state.", "The crystal lies 20 meV per atom above another structure of this formula, a measured one (COD 1001769) in space group P-3m1."]}, "run_times": {"this_property": ["r²SCAN relaxation in a fixed cell, 9 runs (20 atoms, 192 k-points): from 6 s (1 step) to 18 s (5 steps) on 16 vCPUs (AMD EPYC), summing to 1.7 min.", "r²SCAN single point with band energies, 3 runs (20 atoms, 48 k-points): from 7 s (bands at 53 k-points) to 8 s (bands at 70 k-points) on 16 vCPUs (AMD EPYC), summing to 23 s.", "Together these used 33 vCPU-minutes."]}}